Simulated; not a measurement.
{"formula": "SbSiTe3", "space_group": "R-3", "property": "phonon spectrum", "method": {"name": "harmonic phonons by finite displacements in r²SCAN+rVV10", "program": "The DFT code for the forces and phonopy 4.13 for the interpolation, with our own scripts for the force constants and sums", "known_error": "In our tests of r²SCAN on insulators without moments, the highest optical frequency at Γ, without any longitudinal shift, was typically 1.3% from the measured one (91 crystals) and the entropy at 298 K 1.2% (62), with nine in ten within about 6 and 4%, but one soft polar mode was 30% too low."}, "notes": ["The force constants are from frozen waves at 4 distinct wavevectors, on a superlattice that is at least 14 Å across.", "The LO–TO splitting is from Born charges and ε∞ found by perturbation theory with r²SCAN.", "The sums over the modes are given whether or not the crystal survives to each temperature, and leave out anharmonicity and thermal expansion.", "An instability between the calculated wavevectors could be missed, as could a weak one to a uniform strain.", "The Debye temperature is that of a Debye spectrum with the same mean frequency, and can lie far from the usual one, which rests on the sound waves.", "The dispersion's lines are in the reciprocal axes of the conventional cell, and run from Γ up to the wave that doubles the primitive cell. A point with * is interpolated, which is least sure for the lowest branches, and can make a real mode imaginary. At ζ = 0 the longitudinal modes have their shift for that direction.", "Wavevectors q are in the reciprocal axes of the conventional cell.", "The values leave out spin–orbit coupling.", "The remaining notes are on the crystal's structure and ground state.", "Without spin–orbit coupling, a narrow gap in r²SCAN+rVV10 of a compound of Sb, Te, Hg or Tl can be too wide as well as too narrow.", "With spin–orbit coupling a gap in r²SCAN+rVV10 is usually too narrow, so it needn't be nearer the real one than the gap without."], "values": {"has_imaginary_modes": false, "highest_frequency_cm-1": 498, "optical_frequencies_at_gamma_cm-1": [40, 69, 70, 70, 74, 74, 83, 83, 83, 86, 86, 89, 103, 103, 105, 105, 109, 114, 114, 139, 153, 237, 339, 339, 342, 342, 497], "frequencies_at_zone_boundary_cm-1": {"q = (0, 0, 3/2)": [19, 19, 34, 37, 64, 67, 67, 72, 72, 81, 81, 81, 91, 92, 92, 105, 105, 105, 107, 107, 107, 107, 140, 160, 236, 340, 340, 343, 343, 498], "q = (1/2, 0, 1/2)": [34, 34, 45, 47, 50, 58, 63, 65, 70, 77, 79, 88, 94, 96, 98, 99, 100, 105, 108, 118, 120, 129, 132, 144, 238, 342, 342, 350, 353, 497], "q = (0, 1/2, 1)": [34, 38, 45, 51, 52, 60, 61, 64, 69, 72, 82, 86, 92, 96, 98, 98, 100, 104, 110, 120, 120, 129, 133, 141, 238, 342, 342, 350, 350, 497]}, "dispersion_cm-1": {"(ζ, 0, 0)": {"ζ = 0": [0, 0, 0, 40, 69, 70, 70, 74, 76, 83, 83, 83, 86, 89, 101, 103, 103, 105, 109, 114, 114, 133, 139, 153, 237, 339, 339, 342, 352, 497], "ζ = 3/4*": [21, 32, 40, 43, 58, 60, 65, 70, 74, 80, 81, 83, 93, 94, 98, 100, 103, 104, 106, 110, 119, 126, 139, 146, 237, 341, 343, 346, 348, 498], "ζ = 3/2": [34, 38, 45, 51, 52, 60, 61, 64, 69, 72, 82, 86, 92, 96, 98, 98, 100, 104, 110, 120, 120, 129, 133, 141, 238, 342, 342, 350, 350, 497]}, "(ζ, ζ, 0)": {"ζ = 0": [0, 0, 0, 40, 69, 70, 70, 74, 76, 83, 83, 83, 86, 89, 101, 103, 103, 105, 109, 114, 114, 133, 139, 153, 237, 339, 339, 342, 352, 497], "ζ = 1/3*": [37, 40, 43, 51, 54, 56, 64, 67, 71, 75, 79, 81, 87, 89, 96, 103, 104, 104, 107, 113, 126, 130, 133, 143, 239, 346, 346, 347, 348, 497], "ζ = 1/2": [34, 38, 45, 51, 52, 60, 61, 64, 69, 72, 82, 86, 92, 96, 98, 98, 100, 104, 110, 120, 120, 129, 133, 141, 238, 342, 342, 350, 350, 497]}, "(0, 0, ζ)": {"ζ = 0": [0, 0, 0, 40, 69, 70, 70, 74, 74, 83, 83, 84, 86, 86, 89, 103, 103, 105, 105, 109, 114, 114, 139, 158, 237, 339, 339, 342, 342, 497], "ζ = 3/4*": [13, 13, 22, 39, 67, 68, 68, 74, 74, 81, 81, 83, 90, 90, 90, 103, 103, 107, 107, 108, 111, 111, 140, 159, 237, 339, 339, 343, 343, 498], "ζ = 3/2": [19, 19, 34, 37, 64, 67, 67, 72, 72, 81, 81, 81, 91, 92, 92, 105, 105, 105, 107, 107, 107, 107, 140, 160, 236, 340, 340, 343, 343, 498]}}, "density_of_states": {"bin_width_cm-1": 25, "percent_of_modes": [2, 10, 19, 21, 18, 10, 0, 0, 0, 3, 0, 0, 0, 12, 1, 0, 0, 0, 0, 3]}, "mean_frequency_cm-1": 139, "mean_frequency_by_element_cm-1": {"Sb": 92, "Si": 324, "Te": 93}, "debye_temperature_of_the_mean_frequency_K": 266, "widest_gap_cm-1": 144, "branch_groups": [{"branches": 24, "range_cm-1": [0, 160], "kinetic_energy_percent": {"Te": 72, "Sb": 25}}, {"branches": 1, "range_cm-1": [236, 239], "kinetic_energy_percent": {"Si": 71, "Te": 25}}, {"branches": 4, "range_cm-1": [339, 353], "kinetic_energy_percent": {"Si": 89, "Te": 10}}, {"branches": 1, "range_cm-1": [497, 498], "kinetic_energy_percent": {"Si": 99}}], "zero_point_energy_meV_per_atom": 25.8, "vibrational_free_energy_meV_per_atom": {"50 K": 24, "100 K": 17, "200 K": -11, "298 K": -50, "600 K": -212, "1000 K": -487}, "vibrational_entropy_J_per_K_mol_atoms": {"50 K": 8.4, "100 K": 19.2, "200 K": 33.4, "298 K": 42.6, "600 K": 59.5, "1000 K": 72.1}, "isochoric_heat_capacity_J_per_K_mol_atoms": {"50 K": 12.4, "100 K": 18.4, "200 K": 22.3, "298 K": 23.6, "600 K": 24.6, "1000 K": 24.8}, "isochoric_specific_heat_at_298_K_J_per_g_K": 0.221, "mean_on_site_force_constant_N_per_m": {"Sb": 73, "Si": 197, "Te": 86}, "rms_displacement_along_one_axis_at_298_K_Å": {"Sb": 0.143, "Si": 0.128, "Te": 0.135}, "rms_displacement_along_one_axis_at_0_K_Å": {"Sb": 0.045, "Si": 0.052, "Te": 0.043}, "rms_displacement_by_axis_at_298_K_Å": {"Sb": {"c": 0.173, "perpendicular to c": 0.125}, "Si": {"c": 0.149, "perpendicular to c": 0.116}, "Te": {"c": 0.153, "perpendicular to c": 0.125}}}, "structure": {"cell": {"a": 7.204, "c": 21.642}, "sites": [["Sb", "6c", 0, 0, 0.1666], ["Si", "6c", 0, 0, 0.4468], ["Te", "18f", -0.0001, 0.3321, 0.5904]], "relaxed_in": "r²SCAN+rVV10", "starting_structure": "a calculated one from the Open Quantum Materials Database"}, "ground_state": {"method": "r²SCAN+rVV10", "program": "dft", "energy_above_hull_meV_per_atom": 0, "magnetic_order": "none"}, "notes_on_the_results": {"notes": ["The optical frequencies at Γ are without the shift of the longitudinal modes, which takes none above the highest.", "The zone's boundary is listed only where a wave doubles the cell. The softest mode there has 66% of its kinetic energy on Te and 29% on Sb, and moves the atoms mostly perpendicular to c. Sb moves furthest."]}, "run_times": {"this_property": ["r²SCAN+rVV10 single point, 39 runs: from 40 s (10 atoms, 200 k-points) to 6.1 min (20 atoms, 100 k-points) on 4 vCPUs, summing to 1.7 h.", "r²SCAN+rVV10 single point, 7 runs: from 20 s (10 atoms, 200 k-points) to 51 s (20 atoms, 100 k-points) on 16 vCPUs, summing to 4.3 min.", "r²SCAN+rVV10 single point, 2 runs (20 atoms, 100 k-points): 4 s each on one H100 GPU.", "r²SCAN DFPT permittivity and Born charges with their ground state (10 atoms, 5×5×5 k-mesh, further k-points of its own for the field's response): 3.4 min on 4 vCPUs (AMD EPYC 9R45).", "phonopy, phonon spectrum and thermal properties from given force constants (10 atoms): 4 s on 4 vCPUs (AMD EPYC).", "phonopy, phonon density of states from given force constants (10 atoms): 2 s on 4 vCPUs (AMD EPYC).", "phonopy, phonon dispersion from given force constants (10 atoms): 1 s on 4 vCPUs (Intel Xeon).", "Together these used 8.0 vCPU-hours and 8 s of an H100."]}}